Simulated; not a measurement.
{"formula": "EuPdGe3", "space_group": "I4mm", "property": "Bader charges", "method": {"name": "r²SCAN, with Bader's analysis of the density", "program": "our DFT code", "known_error": "In our tests on over 100 crystals, our DFT code's and VASP's mean charges of an element differed by 0.01 e in the median, and by about 0.3 e at most, in perchlorates, where our DFT code's match a calculation with all the electrons."}, "notes": ["Sites are numbered by element in the order of the structure's list, and are given only where an element's atoms differ by 0.05 e or more.", "A Bader charge is not an oxidation state: in a salt it's usually smaller, and in an alloy it also counts how the atoms share the space.", "Our own script averages the atoms' charges, and gives any maximum of the density on a bond between two like atoms of a non-metal or metalloid to those atoms.", "Electrons between the atoms, as in an electride, count as an atom's unless the density has a maximum there.", "The remaining notes are on the crystal's structure and ground state.", "r²SCAN puts Eu's filled 4f levels too high, which narrows the gap of a compound of divalent Eu or closes it, and its volume can be 5% too small.", "r²SCAN can choose the wrong magnetic order in a metal."], "values": {"mean_charges_e": {"Eu": 1.39, "Pd": -0.79, "Ge": -0.2}, "charges_of_unlike_sites_e": {"Ge1": -0.36, "Ge2": -0.12}, "mean_basin_volumes_Å3": {"Eu": 20.0, "Pd": 20.9, "Ge": 19.9}}, "structure": {"cell": {"a": 4.463, "c": 10.09}, "sites": [["Eu", "2a", 0, 0, 0], ["Pd", "2a", 0, 0, 0.3513], ["Ge", "2a", 0, 0, 0.5948], ["Ge", "4b", 0, 0.5, 0.2416]], "relaxed_in": "r²SCAN", "starting_structure": "a calculated one from the Materials Project"}, "ground_state": {"method": "r²SCAN", "program": "our DFT code", "energy_above_hull_meV_per_atom": 0, "magnetic_order": "antiferromagnetic"}, "run_times": {"this_property": ["Our DFT code, r²SCAN single point with Bader charges (10 atoms, 432 k-points, spin-polarised): 37 s on 16 vCPUs (AMD EPYC)."]}}